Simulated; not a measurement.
{"step": "H in the O vacancy + H on a nearby anion → the vacancy + H₂, in a cell of charge +2", "site": "a vacancy of O", "place": "0.9 Å into the amorphous HfO₂ from interface 2, amorphous InGa₃Zn₂O₈ over amorphous HfO₂", "stack": "amorphous HfO₂ on amorphous InGa₃Zn₂O₈", "series": ["the reactions of one O vacancy (at O204, a vacancy of O) in a stack of amorphous HfO₂ on amorphous InGa₃Zn₂O₈, by the reagent", "the step H in the O vacancy + H on a nearby anion → the vacancy + H₂, in a cell of charge +2, at the O vacancy of amorphous HfO₂ in a stack of amorphous HfO₂ on amorphous InGa₃Zn₂O₈, by its depth at interface 2, amorphous InGa₃Zn₂O₈ over amorphous HfO₂", "H in the O vacancy + H on a nearby anion → the vacancy + H₂, in a cell of charge +2, at the vacancy that O204 leaves in a stack of amorphous HfO₂ on amorphous InGa₃Zn₂O₈, and in stacks made from the same glass, by the channel's share of In among In and Ga"], "model": "The clean cell has 260 atoms and is 11.0 × 11.0 Å in the plane. It repeats 14 Å of amorphous InGa₃Zn₂O₈ and 12 Å of amorphous HfO₂, with no vacuum. The periodic stack has 14 Å of amorphous InGa₃Zn₂O₈ and 12 Å of amorphous HfO₂, with two abrupt interfaces and no hydrogen. Both glasses were melted and quenched together, with walls to keep their cations from mixing, on the learned potential NEP89, and then annealed on the learned potential PET-MAD, while a restraint kept the layers from polarising along the normal. This one was chosen from 8 that r²SCAN relaxed, by their energies, gaps, built-in fields and odd coordinations. It was quenched as InGaZnO₄, and Ga then replaced half of the In, evenly in depth and on the sites with fewer neighbours. r²SCAN aged it by keeping whichever of 601 local disturbances lowered it, and relaxed its atoms and its period at a fixed area. The glass rearranged on that replacement, with atoms moving by up to 2.3 Å, so a site may have other neighbours than in the InGaZnO₄ stack. It is one model of many possible local structures.", "method": "Plane-wave PAW DFT in our DFT code, with waves that fade out about a cutoff of 510 eV and end at 561, the one k-point (¼, ¼, ¼) and 0.01 eV of Gaussian smearing. A model of springs sketched routes for this step, with its possible partners and the sides from which they meet. A learned potential followed those, and proposed 4 routes. The meta-GGA r²SCAN took a single point at each one's top, and relaxed the ends of each, with all atoms free in a fixed lattice. It ran a climbing-image nudged elastic band of five inner images on 2 of them, and the one with about the lowest top is given, with a preference for the named bonds and for low ends. The screened hybrid HSE06 then relaxed that route's ends and band again. The values in the double range-separated hybrid HISS are single points on HSE06's structures. A charge's periodic images are removed by this study's own solution of Komsa and Pasquarello's model for layered dielectrics. A band edge is the bulk's in the same functional, lined up by the potential in its layer. Every functional's start, top and end were solved with a search for lower electronic states. This is one step at one site of one model, and another mechanism can be lower. The energies have no vibrations, tunnelling or temperature.", "known_errors": "Against 10 measured activation energies of H₂'s reaction with dangling bonds and of the H's loss, with zero-point terms, HSE06 was 0.35 eV off on average (16% of their size). That missed our marks, but beat predicting no change between like cases. The others' mean misses were: HISS 0.36 eV (17%), r²SCAN 0.39 eV (18%). At the Si and Ge of a channel, its barriers counted from H₂ in the gas were on average 0.33 eV too low (21%), and its energies to free an H atom 0.48 eV too high (18%). Some of the measured barriers count from H₂ dissolved in the oxide, which could move that first error by 0.1 eV (6%) either way. Those are all in Si, SiGe, SiC or SiO₂, and no other material's, passivant's or step's energy was checked. In 162 cases drawn at random, a wider search from another seed found a top over 0.1 eV lower in r²SCAN for 11, by up to 1.05 eV (65% of its barrier). In 124 cases, VASP's r²SCAN barrier on the same structures differed by 0.01 eV on average (0.9%).", "notes": ["The two paths differ in whether O106–Hf162 changes, so some of the functionals' spread may come from that."], "conventions": "The reaction energy is the end's less the start's. Each is this route's own local minimum, with the reactants or the products side by side, and their lowest form can lie well under it. Atoms keep their numbers in the clean stack, but for added ones and the site's own H, which follow those, and z runs across the layers. Each near atom is given in one periodic image, so a bond may cross the cell's edge. An IAO charge is an atom's charge in our DFT code's intrinsic atomic orbitals. This thin cell's gap is wider than the bulk's, so it can hold a carrier on atoms that it would leave in a thick layer.", "bonds_in_HSE06": {"broken": ["Ga10–O231", "In32–O233", "Ga35–O186", "Zn44–O67", "Zn46–O103", "Zn53–H261", "O67–Hf155", "O99–H262", "O106–Hf162", "Hf145–H261", "Hf152–O184", "Hf178–O242"], "formed": ["Ga13–O107", "In32–O192", "In38–O98", "Zn44–O134", "Zn46–O99", "Zn50–O96", "Zn53–O186", "Zn54–O103", "O67–Hf141", "O67–Hf145", "O106–Hf151", "Hf153–O184", "H261–H262"]}, "barrier_eV": {"HSE06": 1.7, "HISS": 2.01, "r²SCAN": 1.48}, "reverse_barrier_eV": {"HSE06": 0.35, "HISS": 0.37, "r²SCAN": 0.38}, "reaction_energy_eV": {"HSE06": 1.35, "HISS": 1.64, "r²SCAN": 1.1}, "agreement_of_the_functionals": {"spread_of_the_barrier": "0.53 eV, or 31% of HSE06's barrier", "all_give_the_reaction_energy_one_sign": true}, "paths": {"HSE06": {"distance_along_it_angstrom": [0.0, 1.19, 2.55, 3.83, 5.13, 6.41, 7.58], "uncorrected_energy_eV": [0.0, 0.21, 0.61, 0.87, 1.6, 1.35, 1.25], "lengths_angstrom": {"Ga10–O231": [2.13, 2.43, 2.62, 2.66, 2.68, 2.68, 2.69], "Ga13–O107": [2.69, 2.52, 2.37, 2.33, 2.39, 2.39, 2.16], "In32–O192": [3.1, 2.95, 2.85, 2.82, 2.82, 2.75, 2.37], "In32–O233": [2.22, 2.24, 2.24, 2.28, 2.31, 2.32, 2.88], "Ga35–O186": [2.11, 2.46, 2.86, 3.06, 3.18, 3.29, 3.31], "In38–O98": [2.73, 2.43, 2.34, 2.32, 2.33, 2.35, 2.32], "Zn44–O67": [2.1, 2.85, 3.31, 3.78, 3.96, 4.03, 4.07], "Zn44–O134": [2.73, 2.26, 2.16, 2.12, 2.1, 2.08, 2.09], "Zn46–O99": [2.95, 2.92, 2.72, 2.15, 2.04, 2.04, 2.07], "Zn46–O103": [2.26, 2.27, 2.35, 2.68, 2.83, 2.84, 2.83], "Zn50–O96": [2.67, 2.68, 2.44, 2.23, 2.17, 2.18, 2.11], "Zn53–O186": [3.58, 3.41, 3.24, 3.12, 2.71, 2.18, 2.16], "Zn53–H261": [1.62, 1.61, 1.63, 1.66, 1.74, 2.08, 2.14], "Zn54–O103": [2.8, 2.81, 2.52, 2.24, 2.19, 2.17, 2.11], "O67–Hf141": [2.99, 2.4, 2.22, 2.23, 2.31, 2.32, 2.33], "O67–Hf145": [4.04, 3.86, 3.31, 2.47, 2.36, 2.38, 2.28], "O67–Hf155": [2.21, 2.2, 2.79, 3.53, 3.75, 3.73, 3.85], "O99–H262": [0.99, 0.99, 0.98, 0.97, 1.37, 2.31, 2.41], "O106–Hf151": [3.09, 2.97, 2.87, 2.72, 2.74, 2.72, 2.12], "O106–Hf162": [2.04, 2.04, 2.04, 2.02, 2.06, 2.2, 2.86], "Hf145–H261": [2.09, 2.09, 2.09, 2.28, 3.24, 2.86, 2.83], "Hf152–O184": [2.27, 2.47, 3.29, 3.5, 3.45, 3.46, 3.54], "Hf153–O184": [3.42, 3.01, 2.32, 2.18, 2.15, 2.15, 2.15], "Hf162–H261": [3.06, 3.12, 2.89, 2.65, 2.81, 3.11, 2.79], "Hf178–O242": [2.81, 2.96, 3.1, 3.14, 3.15, 3.14, 3.16], "H261–H262": [2.69, 2.77, 2.68, 2.15, 0.9, 0.75, 0.75]}}, "r²SCAN": {"distance_along_it_angstrom": [0.0, 1.15, 2.2, 3.31, 4.4, 5.39, 6.95], "uncorrected_energy_eV": [0.0, 0.15, 0.36, 0.65, 0.87, 1.39, 1.01], "lengths_angstrom": {"Ga10–O231": [2.16, 2.49, 2.6, 2.68, 2.66, 2.68, 2.67], "Ga13–O107": [2.65, 2.41, 2.3, 2.23, 2.2, 2.23, 2.14], "In32–O192": [3.01, 2.75, 2.55, 2.61, 2.56, 2.55, 2.35], "In32–O233": [2.24, 2.3, 2.36, 2.33, 2.45, 2.5, 2.86], "Ga35–O186": [2.11, 2.38, 2.73, 2.99, 3.11, 3.21, 3.3], "In38–O98": [2.67, 2.43, 2.39, 2.32, 2.33, 2.35, 2.33], "Zn44–O67": [2.13, 2.81, 3.15, 3.47, 3.85, 3.98, 4.07], "Zn44–O134": [2.63, 2.19, 2.12, 2.1, 2.09, 2.08, 2.07], "Zn46–O99": [2.93, 2.82, 2.51, 2.29, 2.09, 2.03, 2.07], "Zn46–O103": [2.25, 2.29, 2.46, 2.59, 2.71, 2.84, 2.83], "Zn50–O96": [2.61, 2.49, 2.34, 2.2, 2.15, 2.12, 2.11], "Zn53–O186": [3.59, 3.47, 3.2, 3.17, 3.08, 2.69, 2.17], "Zn53–H261": [1.61, 1.6, 1.6, 1.62, 1.62, 1.73, 2.15], "Zn54–O103": [2.71, 2.52, 2.29, 2.19, 2.14, 2.11, 2.09], "O67–Hf141": [3.01, 2.42, 2.33, 2.19, 2.24, 2.3, 2.32], "O67–Hf145": [4.05, 3.9, 3.71, 3.06, 2.41, 2.34, 2.29], "O67–Hf155": [2.21, 2.18, 2.26, 3.03, 3.64, 3.78, 3.86], "O99–H262": [0.99, 0.99, 0.98, 0.98, 0.98, 1.37, 2.41], "O106–Hf151": [3.04, 2.78, 2.54, 2.55, 2.45, 2.44, 2.12], "Hf145–H261": [2.1, 2.11, 2.1, 2.14, 2.6, 3.24, 2.83], "Hf152–O184": [2.27, 2.36, 3.02, 3.4, 3.51, 3.48, 3.53], "Hf153–O184": [3.4, 3.13, 2.56, 2.27, 2.17, 2.15, 2.15], "Hf162–H261": [3.07, 3.12, 3.18, 2.8, 2.63, 2.81, 2.79], "Hf178–O242": [2.76, 2.91, 3.01, 3.1, 3.13, 3.15, 3.14], "H261–H262": [2.68, 2.69, 2.7, 2.48, 1.81, 0.91, 0.75]}}}, "hydrogen's_vibrations_in_r²SCAN": {"moving_atoms_with_all_others_held": ["H261", "H262"], "harmonic_modes_per_cm": {"start": [703, 869, 983, 1085, 1643, 3080], "top": ["376i", 423, 1037, 1193, 1469, 2128], "end": [380, 410, 430, 605, 681, 4229]}, "zero_point_energy_to_add_eV": {"barrier": {"H": -0.131, "D": -0.093}, "reverse_barrier": {"H": -0.03, "D": -0.021}, "reaction_energy": {"H": -0.101, "D": -0.071}}}, "rates": {"about": "Estimates as (kT/h) exp(−barrier/kT), with any zero-point term above, and with no entropy or tunnelling. They are for atoms that already lie as at that end, so the supply of a reactant isn't in them. A barrier under 0.15 eV has none, nor has a path with no top between its ends, or an end that is held or that lies over a dip. The isotope ratio is from the harmonic partition functions of the modes above. An error of 0.1 eV is a factor of 18 at 125 °C, and of 6 at 400 °C.", "forward at 125 °C": {"log10_per_second": {"HSE06": -6.9, "HISS": -10.9, "r²SCAN": -4.2}, "spread_in_decades": 6.7, "rate_over_that_with_D_for_every_moving_H": 3.1}, "forward at 400 °C": {"log10_per_second": {"HSE06": 1.4, "HISS": -0.9, "r²SCAN": 3.0}, "spread_in_decades": 3.9, "rate_over_that_with_D_for_every_moving_H": 2.1}, "reverse at 125 °C": {"log10_per_second": {"HSE06": 8.9, "HISS": 8.6, "r²SCAN": 8.5}, "spread_in_decades": 0.4, "rate_over_that_with_D_for_every_moving_H": 2.1}, "reverse at 400 °C": {"log10_per_second": {"HSE06": 10.8, "HISS": 10.6, "r²SCAN": 10.5}, "spread_in_decades": 0.3, "rate_over_that_with_D_for_every_moving_H": 2.0}}, "electrons_in_HSE06": {"gap of amorphous InGa₃Zn₂O₈, eV": 2.86, "start": {"iao_charges": {"H261": -0.43, "H262": 0.35, "Zn53": 1.45, "Hf145": 1.48, "Hf162": 1.57, "O99": -0.84}, "localised orbitals over the valence edge of amorphous InGa₃Zn₂O₈": [{"eV": 5.36, "spin": "both", "filling": 0.0, "largest_shares": {"Hf145": 0.16, "Hf152": 0.05, "Hf166": 0.05, "H261": 0.03}}]}, "top": {"iao_charges": {"H261": -0.27, "H262": 0.16, "Zn53": 1.48, "Hf145": 1.56, "Hf162": 1.55, "O99": -0.96}}, "end": {"iao_charges": {"H261": -0.04, "H262": 0.06, "Zn53": 1.49, "Hf145": 1.55, "Hf162": 1.56, "O99": -0.92}, "localised orbitals over the valence edge of amorphous InGa₃Zn₂O₈": [{"eV": 5.47, "spin": "both", "filling": 0.0, "largest_shares": {"Hf145": 0.24, "Hf166": 0.06, "Hf141": 0.05, "O184": 0.05}}]}}, "ends_in_HSE06": {"start": [{"atom": "H261", "bonds_angstrom": {"Zn53": 1.623, "Hf145": 2.091}, "bond_angles_degrees": [124.6]}, {"atom": "H262", "bonds_angstrom": {"O99": 0.989}}, {"atom": "Zn53", "bonds_angstrom": {"H261": 1.623, "O110": 1.968, "O94": 2.031, "O67": 2.062}, "bond_angles_degrees": [86.5, 90.6, 114.9, 116.0, 118.3, 124.8]}, {"atom": "Hf145", "bonds_angstrom": {"O184": 2.005, "O219": 2.012, "O225": 2.023, "O258": 2.065, "H261": 2.091, "O224": 2.189}}, {"atom": "Hf162", "bonds_angstrom": {"O106": 2.04, "O125": 2.041, "O247": 2.057, "O256": 2.079, "O219": 2.179, "O99": 2.276}}, {"atom": "O99", "bonds_angstrom": {"H262": 0.989, "Hf148": 2.142, "Hf162": 2.276}, "bond_angles_degrees": [102.5, 116.5, 140.8]}], "end": [{"atom": "H261", "bonds_angstrom": {"H262": 0.751}}, {"atom": "H262", "bonds_angstrom": {"H261": 0.751}}, {"atom": "Zn53", "bonds_angstrom": {"O110": 1.881, "O67": 1.942, "O94": 1.965, "O186": 2.16}, "bond_angles_degrees": [84.5, 91.6, 93.7, 103.3, 125.3, 142.1]}, {"atom": "Hf145", "bonds_angstrom": {"O184": 1.978, "O219": 2.023, "O258": 2.038, "O225": 2.122, "O224": 2.159, "O67": 2.282}}, {"atom": "Hf162", "bonds_angstrom": {"O256": 2.026, "O125": 2.028, "O99": 2.038, "O247": 2.055, "O219": 2.144}}, {"atom": "O99", "bonds_angstrom": {"Hf162": 2.038, "Zn46": 2.072, "Hf148": 2.082}, "bond_angles_degrees": [112.6, 112.6, 132.4]}]}, "near_atoms_in_HSE06_angstrom": {"start": {"H262": [-0.5, -0.53, 0.42], "H261": [1.74, 0.72, -0.41], "O99": [-0.8, -0.49, -0.52], "Zn53": [0.88, 2.01, 0.06], "Hf162": [0.65, -1.89, -1.57], "O125": [1.63, -1.94, 0.22], "O96": [-0.57, -0.75, 2.15], "O94": [-0.66, 2.51, -1.17], "Zn49": [-1.06, 1.19, 2.3], "Hf148": [-2.4, 0.87, -0.95], "Zn46": [-1.85, -2.07, 1.74], "O98": [-2.14, 2.04, 0.85], "O110": [0.58, 2.29, 1.98], "O219": [2.02, -0.6, -2.65], "O67": [1.51, 3.97, -0.14], "Zn50": [0.94, -2.93, 1.79], "In39": [3.18, -1.07, 1.4], "O256": [-0.54, -3.41, -0.8], "O102": [2.13, 0.07, 2.83], "O247": [-0.33, -1.46, -3.32], "O216": [-2.3, 0.37, -2.85], "Hf145": [3.27, 0.75, -1.84], "O225": [4.13, -0.07, -0.2], "Hf141": [0.46, 3.14, -2.82], "Ga13": [2.11, 1.91, 3.04], "Hf169": [-2.06, 3.83, -0.26], "O108": [-3.34, -1.87, -1.66], "O106": [1.53, -3.56, -2.35], "O107": [3.71, 2.35, 0.92], "O186": [-0.76, 5.13, 0.68], "O184": [2.41, 2.54, -2.15], "O103": [-0.65, -3.58, 2.91], "Zn44": [0.76, 4.29, 1.79], "Hf155": [0.91, -4.97, -0.63], "Hf152": [3.49, 3.78, -0.58], "In38": [-3.44, 3.26, 2.9], "Zn54": [-3.0, -2.74, 4.16], "O224": [4.85, 2.18, -1.33], "Ga7": [5.35, 1.37, 0.36], "O231": [2.61, 4.07, 2.77], "O258": [4.96, -0.1, -2.66], "O134": [-1.61, 4.34, 3.16], "Ga35": [-1.98, -5.01, 2.17], "O192": [2.99, -5.08, -0.85], "In32": [3.36, -4.85, 2.21], "Ga10": [4.55, 3.25, 2.42], "Hf151": [4.45, -4.52, -2.04], "O233": [4.56, 4.77, 0.95], "Hf153": [2.9, 3.1, -5.49], "Hf178": [2.58, 0.49, -9.84], "O242": [4.73, -1.31, -9.98]}, "top, those over 0.1 Å from the start": {"H262": [0.0, 0.0, 0.0], "H261": [0.84, 0.33, 0.09], "O99": [-1.15, -0.66, -0.35], "Zn53": [0.53, 2.04, 0.17], "O96": [-0.43, -0.97, 2.41], "O94": [-0.8, 2.31, -1.27], "Zn49": [-0.92, 0.97, 2.41], "Zn46": [-1.84, -1.73, 1.24], "O98": [-2.1, 2.1, 0.95], "O219": [1.93, -0.56, -2.54], "O67": [1.96, 2.59, -1.02], "Zn50": [0.73, -2.73, 1.91], "O256": [-0.63, -3.45, -0.92], "O102": [2.26, 0.17, 2.84], "O247": [-0.37, -1.56, -3.31], "Hf145": [3.25, 0.88, -2.01], "O225": [3.93, -0.01, -0.23], "Hf141": [0.62, 2.99, -2.86], "Ga13": [2.21, 2.05, 2.95], "Hf169": [-2.04, 3.78, -0.36], "O108": [-3.49, -1.92, -1.66], "O106": [1.62, -3.59, -2.24], "O107": [3.75, 2.33, 1.13], "O186": [-0.31, 4.61, 0.31], "O184": [2.6, 2.2, -3.34], "O103": [-0.81, -3.55, 3.15], "Zn44": [0.43, 4.37, 2.17], "Hf155": [0.78, -4.87, -0.57], "Hf152": [3.58, 3.72, -0.4], "In38": [-3.18, 3.19, 2.7], "Zn54": [-2.57, -2.54, 3.96], "O224": [4.77, 2.21, -1.27], "Ga7": [5.25, 1.26, 0.43], "O231": [2.35, 4.17, 2.71], "O134": [-1.45, 4.51, 3.1], "Ga35": [-2.16, -4.79, 2.36], "O192": [2.84, -5.3, -0.57], "In32": [3.19, -4.82, 2.18], "Ga10": [4.84, 3.22, 2.49], "Hf151": [4.19, -4.51, -1.93], "O233": [4.61, 4.71, 1.11], "Hf153": [2.86, 2.95, -5.34], "Hf178": [2.48, 0.53, -9.94], "O242": [4.89, -1.51, -9.91]}, "end, those over 0.1 Å from the start": {"H262": [0.88, 0.17, 0.56], "H261": [1.36, 0.52, 0.09], "O99": [-1.17, -0.67, -0.38], "Zn53": [0.45, 2.46, 0.2], "Hf162": [0.34, -1.64, -1.34], "O125": [1.55, -2.1, 0.22], "O96": [-0.41, -0.94, 2.36], "O94": [-0.82, 2.3, -1.3], "Zn49": [-0.91, 1.0, 2.39], "Zn46": [-1.87, -1.71, 1.27], "O98": [-2.08, 2.12, 0.95], "O219": [1.83, -0.51, -2.38], "O67": [1.96, 2.52, -1.02], "Zn50": [0.65, -2.72, 1.93], "O256": [-0.55, -3.44, -1.05], "O102": [2.25, 0.12, 2.82], "O247": [-0.36, -1.6, -3.27], "Hf145": [3.23, 0.89, -1.98], "O225": [3.95, -0.06, -0.22], "Hf141": [0.61, 2.96, -2.87], "Ga13": [2.27, 1.99, 2.84], "Hf169": [-2.05, 3.81, -0.38], "O108": [-3.49, -1.92, -1.68], "O106": [1.95, -3.85, -2.18], "O107": [3.65, 2.23, 1.2], "O186": [-0.21, 4.51, 0.27], "O184": [2.58, 2.15, -3.36], "O103": [-0.88, -3.51, 3.22], "Zn44": [0.44, 4.45, 2.23], "Hf155": [0.85, -4.82, -0.57], "Hf152": [3.56, 3.72, -0.34], "In38": [-3.17, 3.18, 2.7], "Zn54": [-2.61, -2.58, 3.98], "O224": [4.76, 2.2, -1.21], "Ga7": [5.24, 1.23, 0.45], "O231": [2.43, 4.24, 2.6], "O258": [4.86, -0.13, -2.67], "O134": [-1.45, 4.52, 3.11], "Ga35": [-2.16, -4.78, 2.34], "O192": [2.93, -5.26, -0.2], "In32": [3.11, -4.76, 2.11], "Ga10": [4.88, 3.16, 2.48], "Hf151": [3.97, -4.45, -1.99], "O233": [4.96, 4.36, 0.95], "Hf153": [2.83, 2.92, -5.36], "Hf178": [2.46, 0.54, -9.95], "O242": [4.87, -1.5, -9.9]}}, "other_routes_in_r²SCAN": ["Its top lies 0.03 eV over the given one's."], "run_times": ["r²SCAN relaxation in our DFT code (260 atoms): 227 s on 16 vCPUs (AMD EPYC).", "r²SCAN single point with a search for lower states in our DFT code, 4 runs (260 to 261 atoms): 201 to 308 s each on 32 vCPUs (AMD EPYC, Intel Xeon).", "sketches of the reaction's routes from a model of springs: 3 s on 2 vCPUs (AMD EPYC).", "searches for saddles and their ends with a learned potential, and not DFT (261 atoms): 19 s on one shared H100.", "r²SCAN single point in our DFT code, 4 runs (261 atoms): 76 to 143 s each on 16 vCPUs (AMD EPYC, Intel Xeon).", "r²SCAN relaxation of a reaction's end in our DFT code, 8 runs (261 atoms): 152 to 678 s each on 16 vCPUs (AMD EPYC, Intel Xeon).", "r²SCAN elastic band in our DFT code, 2 runs (261 atoms): 884 to 1,165 s each on 32 vCPUs (AMD EPYC, Intel Xeon).", "HSE06 relaxation in our DFT code (260 atoms): 405 s on 32 vCPUs (AMD EPYC).", "HSE06 single point with a search for lower states in our DFT code (260 atoms): 1,134 s on 32 vCPUs (AMD EPYC).", "HSE06 relaxation of a reaction's end in our DFT code, 2 runs (261 atoms): 20 to 23 s each on one H200.", "HSE06 elastic band in our DFT code (261 atoms): 192 s on one H200.", "HSE06 single point with a search for lower states in our DFT code, 3 runs (261 atoms): 59 to 65 s each on one H200.", "HISS single point with a search for lower states in our DFT code, 3 runs (261 atoms): 85 to 100 s each on one H200.", "HISS single point with a search for lower states in our DFT code (260 atoms): 1,857 s on 32 vCPUs (Intel Xeon).", "r²SCAN displacements of hydrogen in our DFT code, 3 runs (261 atoms): 458 to 1,009 s each on 16 vCPUs (AMD EPYC, Intel Xeon)."]}